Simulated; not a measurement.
{"formula": "FePd3", "space_group": "Pm-3m", "property": "relaxed structure and ground state", "method": {"name": "vdW-DF3-opt2", "program": "VASP 6.6.1", "in_general": "The crystal is relaxed with density functional theory in VASP, a plane-wave PAW code, using vdW-DF3-opt2, a nonlocal van der Waals functional, with spin. DFT starts from a learned potential's guess (PET-MAD or PET-OMat) where that lies near the starting structure, and from the starting structure too where the guess goes far. A few collinear magnetic orders are tried wherever a moment survives, and the relaxation keeps the starting symmetry unless such an order lowers it. All this is at 0 K, for perfectly ordered crystals, without zero-point energy, spin–orbit coupling or a Hubbard U. VASP gives the energies, forces and stresses, and our own optimiser moves the atoms and the cell, with the stress corrected for the finite cutoff.", "caveats": ["This functional's exchange is a GGA's, which makes a magnetic insulator's gap far too narrow, or closes it. In our test rev-vdW-DF2 gave NiCl₂ 1.0 eV, where HSE06 gave 4.2."]}, "notes": ["This functional's exchange is a GGA's, which makes a magnetic insulator's gap far too narrow, or closes it. In our test rev-vdW-DF2 gave NiCl₂ 1.0 eV, where HSE06 gave 4.2."], "structure": {"cell": {"a": 3.856}, "sites": [["Fe", "1a", 0, 0, 0], ["Pd", "3c", 0, 0.5, 0.5]], "relaxed_in": "vdW-DF3-opt2", "starting_structure": "a calculated one from the Materials Project", "before_relaxation": {"space_group": "Pm-3m", "cell": {"a": 3.865}, "sites": [["Fe", "1a", 0, 0, 0], ["Pd", "3c", 0, 0.5, 0.5]]}}, "values": {"volume_Å3_per_atom": 14.34, "density_g_per_cm3": 10.86, "formation_energy_eV_per_atom": -0.089, "band_gap_eV": 0.0, "magnetic_order": "ferromagnetic", "net_spin_moment_μB_per_formula_unit": 4.28, "largest_atomic_spin_moment_μB": 3.29}, "notes_on_the_results": {"notes": ["Relaxed FePd₃: space group Pm-3m, 4 atoms in the primitive cell, 14.34 Å³ per atom, 10.86 g/cm³", "Neighbours: Fe has 12 Pd at 2.73 Å [cuboctahedron]. Pd has 4 Fe at 2.73 Å and 8 Pd at 2.73 Å [cuboctahedron]. The shortest Fe–Fe distance is 3.86 Å.", "Formation energy: −0.089 eV per atom, from ferromagnetic bcc Fe (space group Im-3m) and fcc Pd (space group Fm-3m, ferromagnetic in vdW-DF3-opt2, unlike the real metal).", "Magnetism: ferromagnetic, with a net moment of 4.28 μB per formula unit (μ₀M = 0.870 T). The moments within atomic spheres, whose radii are about 0.4 of each atom's shortest bond and so grow with it, are Fe 3.29, Pd 0.35 μB.", "This is the lowest state found from seven collinear starts. On the structure relaxed from parallel spins, rougher runs with fewer k-points give the states these energies in meV per Fe, by the share of Fe–Fe pairs that are opposed: parallel, 0; 1/3 at 3.86 Å, +19.0; 2/3 at 3.86 Å, +54; 1/6 at 3.86 Å, +56; all at 3.86 Å, +109. With each relaxed and with the full k-points, the best other state lies 45 meV per Fe higher. The list leaves out the state without moments, which lies at +1341.", "Band gap (vdW-DF3-opt2): none, so it is a metal. The density of states at the Fermi level, averaged over about 0.1 eV, is 0.72 per eV per atom. Its spin polarisation is 49%, in favour of the minority spin."]}, "run_times": {"this_calculation": ["VASP, vdW-DF3-opt2 single point, 12 runs: from 22 s (4 atoms, 500 k-points, light settings) to 12 min (8 atoms, 384 k-points, spin-polarised) on 16 vCPUs, summing to 33 min.", "VASP, vdW-DF3-opt2 single point (16 atoms, 128 k-points, spin-polarised, light settings): 5.8 min on 32 vCPUs (AMD EPYC).", "The learned potential PET-OMat, finite-difference Hessian to precondition DFT's relaxation, 3 runs: from 8 s (8 atoms) to 10 s (4 atoms) on 4 vCPUs (AMD EPYC), summing to 27 s.", "VASP, vdW-DF3-opt2 relaxation, 4 runs (spin-polarised, 3 steps): from 1.9 min (4 atoms, 500 k-points) to 22 min (8 atoms, 192 k-points) on 16 vCPUs, summing to 35 min.", "VASP, vdW-DF3-opt2 single point with band energies (4 atoms, 2,048 k-points, bands at 85 k-points, spin-polarised): 2.2 min on 16 vCPUs (Intel Xeon).", "Together these used 22 vCPU-hours."]}}